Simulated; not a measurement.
{"formula": "MnSc2Se4", "space_group": "C2/m", "property": "relaxed structure and formation energy", "method": {"name": "r²SCAN", "program": "dft", "known_error": "On compounds other than oxides and halides in our tests, it missed measured formation enthalpies by 0.06 eV per atom and volumes by 1.6% on average. Its competing phases and elements may have used any of our builds. Put on one zero, their energies agreed within 0.13 meV per atom in nine of ten, but about one magnetic run in fifty ended in another state."}, "notes": ["A learned potential took the relaxation's first steps, and DFT finished it. No distortion of lower symmetry was looked for, except any that an order of spins or orbitals brings, so the crystal may be unstable against one.", "The hull is built from a list of measured and predicted phases of these elements, in the same method. Most of those were relaxed by a learned potential and then loosely by DFT, which in a few left the potential's cell as it was.", "In our tests the cohesive energies of 22 transition metals missed by 0.4 eV per atom on average, and a compound carries its elements' errors in proportion.", "A label such as Se1 counts that element's sites, in the structure's order.", "Its gap is called direct or indirect in the zone of the magnetic cell, which is twice as large as the crystal's primitive cell and folds its bands.", "r²SCAN can choose the wrong magnetic order, or give one to a crystal that really has none."], "caution": "Some of these results are doubtful; see the notes after them.", "structure": {"cell": {"a": 14.194, "b": 3.839, "c": 6.692, "beta": 117.64}, "sites": [["Mn", "2a", 0, 0, 0], ["Sc", "4i", 0.2634, 0, 0.2758], ["Se", "4i", 0.1221, 0, 0.4443], ["Se", "4i", 0.3684, 0, 0.0244]], "relaxed_in": "r²SCAN", "before_relaxation": {"source": "a calculated one from the Alexandria database", "space_group": "C2/m", "cell": {"a": 14.204, "b": 3.842, "c": 6.702, "beta": 117.87}, "sites": [["Mn", "2a", 0, 0, 0], ["Sc", "4i", 0.2622, 0, 0.2749], ["Se", "4i", 0.1208, 0, 0.4432], ["Se", "4i", 0.3702, 0, 0.0279]]}}, "values": {"formation_energy_eV_per_atom": -1.664, "energy_above_hull_meV_per_atom": 15, "cohesive_energy_eV_per_atom": 4.72, "band_gap_eV": 1.03, "gap_is_direct": true, "least_direct_gap_eV": 1.03, "density_g_per_cm3": 4.74, "volume_Å3_per_atom": 23.08, "magnetic_order": "antiferromagnetic", "kind_of_order_is_decided_in_this_method": true, "net_moment_μB_per_formula_unit": 0.0, "dimensions_of_bonding": 3, "is_polar": false, "nearest_neighbours_Å": {"Sc–Se": 2.65, "Mn–Se": 2.66}, "neighbours": {"Mn": "6 Se (2 at 2.66 and 4 at 2.74 Å) and 2 Sc at 3.31 Å [MnSe₆ octahedron]", "Sc": "6 Se (2 at 2.65, 2 at 2.72 and 2 at 2.78 Å) and 1 Mn at 3.31 Å [ScSe₆ octahedron, angles 85 to 96°]", "Se1": "3 Sc (2 at 2.65 and 1 at 2.72 Å) and 1 Mn at 2.66 Å", "Se2": "3 Sc (1 at 2.72 and 2 at 2.78 Å) and 2 Mn at 2.74 Å"}, "shortest_distances_of_other_pairs_Å": {"Sc–Sc": 3.73, "Mn–Mn": 3.84}, "lowest_mixture_of_other_formulas": [{"formula": "Sc2Se3", "space_group": "Fddd", "share_of_atoms": 0.714, "formation_energy_eV_per_atom": -1.97, "structure_is_from": "the Materials Project"}, {"formula": "MnSe", "space_group": "F-43m", "share_of_atoms": 0.286, "formation_energy_eV_per_atom": -0.94, "structure_is_from": "the Materials Project"}], "energy_above_that_mixture_meV_per_atom": 12}, "measured": ["Measured on Sc2MnSe4 (Fd-3m): saturation moment per atom 0.6786 μB (single crystal, in a saturating field, 0.5 K, pulsed-field magnetization to 23 T)."], "notes_on_the_results": {"notes": ["Through its 6 Se, Mn shares faces with 2 Sc, edges with 2 Mn, and corners with 12 Sc. Through its 6 Se, Sc shares a face with 1 Mn, edges with 6 Sc, and corners with 6 Mn.", "The formation energy is relative to antiferromagnetic δ-Mn (lower in r²SCAN than its usual form), hcp Sc (ferromagnetic in r²SCAN, unlike the real metal; the moments lower that metal by about 40 meV per Sc atom) and trigonal Se.", "The crystal lies 15 meV per atom above another structure of this formula, one from the Materials Project in space group Fd-3m. That structure has a formation energy of −1.679 eV per atom and 24.6 Å³ per atom, and is listed with 14 atoms in its primitive cell. On its own mesh of k-points, that structure's gap is 1.3 eV in r²SCAN (a full calculation may find another magnetic order, and a gap that differs by about 1 eV). The Materials Project or the COD lists a sample in that space group.", "The MnSe in the mixture lies 40 meV per atom below its usual form, which is in space group Fm-3m (COD 1541251).", "Without a U, the gap in r²SCAN of a compound with moments on an open d shell can be several times too narrow."]}, "run_times": {"relaxation_and_ground_state": ["The learned potential PET-OMat, first guess at the structure, which DFT may not use (7 atoms): 7 s on 4 vCPUs (Intel Xeon).", "r²SCAN single point, 4 runs (7 atoms, spin-polarised): from 12 s (128 k-points, light settings) to 25 s (240 k-points) on 4 vCPUs (AMD EPYC), summing to 63 s.", "r²SCAN single point, 7 runs (spin-polarised): from 7 s to 12 s (both of those: 14 atoms, 64 k-points, light settings) on 16 vCPUs (AMD EPYC), summing to 71 s.", "r²SCAN relaxation (7 atoms, 135 k-points, spin-polarised, 6 steps): 12 s on 16 vCPUs (AMD EPYC).", "r²SCAN single point with band energies, 2 runs (14 atoms, 120 k-points, spin-polarised): 16 s (bands at 20 k-points) and 25 s (bands at 79 k-points) on 16 vCPUs (AMD EPYC).", "Together these used 38 vCPU-minutes."]}}